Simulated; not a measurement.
{"formula": "C32H30CoN2O10", "space_group": "P-1", "property": "refractive index and optical absorption", "method": {"name": "r²SCAN+rVV10 by independent particles, moved to HSE06's gap, without excitons, local fields, phonons or spin–orbit coupling", "program": "dft", "known_error": "We have no test on magnets, and in our tests on 54 other crystals with direct gaps over 1.2 eV, it missed the refractive index measured below the gap by 3% on average."}, "notes": ["The onsets share the error of HSE06's gap. In our tests on 44 magnetic insulators of 3d metals, HSE06 missed the measured gap, mostly an edge of absorption, by 0.7 eV on average, and was usually too wide.", "Coordinates of k are in the reciprocal axes of the conventional cell.", "The remaining notes are on the crystal's structure and ground state.", "Without a U, the gap in r²SCAN+rVV10 of a compound with moments on an open d shell can be several times too narrow.", "r²SCAN+rVV10 can choose the wrong magnetic order, or give one to a crystal that really has none."], "caution": "Some of these results are doubtful; see the notes after them.", "values": {"refractive_index_at_long_wavelengths": 1.66, "electronic_permittivity": 2.74, "refractive_index_at_589_nm": 1.68, "refractive_index_at_589_nm_by_polarisation": {"at 34° from b": 1.6, "at 24° from a": 1.67, "at 20° from c": 1.76}, "birefringence_at_long_wavelengths": 0.147, "birefringence_at_589_nm": 0.16, "abbe_number": 41, "onset_of_direct_absorption_at_1_per_μm_eV": 4.68, "onset_above_band_gap_eV": 0.62, "onset_of_direct_absorption_at_10_per_μm_eV": 6.39, "direct_absorption_at_589_nm_per_μm": 0, "efficiency_of_an_ideal_solar_cell_0.5_μm_thick_by_direct_absorption_percent": 0.0}, "structure": {"cell": {"a": 5.332, "b": 10.142, "c": 13.512, "alpha": 94.15, "beta": 100.11, "gamma": 99.21}, "sites": [["N", "2i", 0.0265, 0.9715, 0.8412], ["H", "2i", 0.0555, 0.5132, 0.1623], ["H", "2i", 0.0617, 0.6572, 0.5907], ["H", "2i", 0.1167, 0.1498, 0.5172], ["H", "2i", 0.2171, 0.9168, 0.5073], ["H", "2i", 0.1687, 0.7311, 0.773], ["H", "2i", 0.2575, 0.4723, 0.5197], ["H", "2i", 0.2765, 0.2179, 0.007], ["H", "2i", 0.3459, 0.133, 0.1943], ["H", "2i", 0.3585, 0.165, 0.3793], ["H", "2i", 0.3268, 0.5643, 0.0371], ["H", "2i", 0.4051, 0.0702, 0.859], ["H", "2i", 0.4181, 0.0571, 0.6776], ["H", "2i", 0.5107, 0.7062, 0.1163], ["H", "2i", 0.5072, 0.1344, 0.0067], ["H", "2i", 0.5095, 0.3666, 0.1127], ["Co", "1a", 0, 0, 0], ["C", "2i", 0.0293, 0.9448, 0.6327], ["C", "2i", 0.0295, 0.9347, 0.5218], ["C", "2i", 0.1177, 0.7243, 0.05], ["C", "2i", 0.1806, 0.093, 0.2259], ["C", "2i", 0.1863, 0.1096, 0.3291], ["C", "2i", 0.196, 0.6095, 0.6396], ["C", "2i", 0.2358, 0.0221, 0.8044], ["C", "2i", 0.2436, 0.0127, 0.7024], ["C", "2i", 0.2473, 0.5759, 0.1844], ["C", "2i", 0.2598, 0.6528, 0.7429], ["C", "2i", 0.319, 0.6444, 0.0949], ["C", "2i", 0.3057, 0.5075, 0.5994], ["C", "2i", 0.381, 0.6586, 0.3538], ["C", "2i", 0.4457, 0.5003, 0.2332], ["C", "2i", 0.4399, 0.5984, 0.8078], ["C", "2i", 0.4834, 0.4532, 0.665], ["O", "2i", 0.1155, 0.3289, 0.9647], ["O", "2i", 0.2012, 0.842, 0.0286], ["O", "2i", 0.2286, 0.6754, 0.265], ["O", "2i", 0.3433, 0.1363, 0.0306], ["O", "2i", 0.3946, 0.7306, 0.4306]], "relaxed_in": "r²SCAN+rVV10", "starting_structure": "a measured one from the Crystallography Open Database"}, "ground_state": {"method": "r²SCAN+rVV10", "program": "dft", "energy_above_hull_meV_per_atom": 169, "magnetic_order": "ferromagnetic", "kind_of_order_is_decided_in_this_method": false}, "notes_on_the_results": {"notes": ["Every transition is moved up by 2.26 eV, which makes the least direct gap 4.06 eV, as in HSE06. That is also its band gap.", "The transition across r²SCAN+rVV10's least direct gap, at the zone-boundary point k = (0, 0.5, 0), is forbidden or nearly so: its Kane energy 2|p|²/m is under 0.01 eV. The first transition at that point whose mean Kane energy is 1 eV or more lies 2.48 eV higher.", "Direct absorption that is under 1 per μm, but can still matter in a thick piece, begins at the least direct gap of 4.06 eV.", "Some polarisation reaches 1 per μm at 4.66 eV, and each has done so by 5.68 eV. But they don't all reach it at once until 6.25 eV.", "Up to 11 eV, the mean ε₂, smoothed by 0.1 eV, has peaks of 0.21 at 4.8 eV, 4.1 at 7.0 eV, 4.4 at 7.7 eV and 1.3 at 10.1 eV.", "The shift exceeds the gap that it corrects, so the strength of the absorption near the edge is uncertain. Where that absorption is strong, the index is uncertain too, even at long wavelengths. In a magnet one shift for all transitions is crude, and those within an ion's own shell, which colour many such crystals, are missing. Local fields would lower the index and the absorption most for light polarised perpendicular to its chains.", "The remaining notes are on the crystal's structure and ground state.", "Its volume ends 6% smaller than in the measured structure from which it began. The calculation leaves out thermal and zero-point expansion.", "The magnetic order is undecided, since the lowest states are too close to rank with confidence."]}, "run_times": {"this_property": ["HSE06 single point with band energies (75 atoms, 12 k-points, bands at 4 k-points, spin-polarised): 93 s on 32 vCPUs (AMD EPYC).", "r²SCAN+rVV10 single point with independent-particle optics (75 atoms, 72 k-points, 304 bands, k·p interpolation between the k-points, spin-polarised): 4.9 min on 16 vCPUs (AMD EPYC).", "r²SCAN+rVV10 single point with independent-particle optics (75 atoms, 72 k-points, 1 k-point for the optics, 101 empty bands, spin-polarised): 4.8 min on 16 vCPUs (AMD EPYC).", "Together these used 3.4 vCPU-hours."]}}